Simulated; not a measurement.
{"formula": "Co2Ge", "space_group": "P4/nmm", "property": "magnetic moments under pressure", "method": {"name": "r²SCAN, from cells of slightly less and more volume with the shape and atoms relaxed, at 0 K", "program": "dft", "known_error": "In our tests of r²SCAN on three strongly magnetic metals, the net moment's fall with pressure was within 12% of the measured one in two of them, but three times too small in YFe₂, and in 29 crystals whose d ln m/d ln V was 1 or more, another meta-GGA found no magnetic order in half, and typically differed by a factor of two in the rest."}, "notes": ["The remaining notes are on the crystal's structure and ground state.", "r²SCAN puts the magnetic metals Cr, Fe and Co too low in energy beside many of their compounds, so one that has been made can seem unstable, most of all where that element is among its competing phases.", "r²SCAN can give a metal moments that are too large, or that the real one lacks, and can choose the wrong order."], "caution": "Some of these results are doubtful; see the notes after them.", "structure": {"origin_choice": 2, "cell": {"a": 3.532, "c": 5.891}, "sites": [["Co", "2a", 0.75, 0.25, 0], ["Co", "2c", 0.25, 0.25, 0.3208], ["Ge", "2c", 0.25, 0.25, 0.7197]], "relaxed_in": "r²SCAN", "starting_structure": "a calculated one from the Alexandria database"}, "values": {"log_moment_slope_with_log_volume": 2.15, "hydrostatic_bulk_modulus_GPa": 150}, "ground_state": {"method": "r²SCAN", "program": "dft", "energy_above_hull_meV_per_atom": 145, "magnetic_order": "ferromagnetic"}, "notes_on_the_results": {"notes": ["With 2% less and more volume (steps of 0.02 in ln V), and the shape and atoms relaxed, in the same magnetic order, the pressure changes by +3.13 and −2.87 GPa, which is a bulk modulus of 150 GPa. Each 1% of volume changes a by 0.35% and c by 0.31%.", "The integral of the spin density's size, which is 1.00 μB per atom, changes by −4.53% when squeezed and by +4.06% when stretched, so d ln m/d ln V is 2.15. The net moment changes by −0.115 and +0.102 μB per formula unit.", "Its elastic constants didn't settle whether the structure is mechanically stable, and these results are for it with its symmetry kept.", "The remaining notes are on the crystal's structure and ground state.", "Another structure of this formula, one from the Materials Project in space group Pnma, lies 63 meV per atom below the crystal."]}, "run_times": {"this_property": ["r²SCAN relaxation in a fixed cell, 7 runs (6 atoms, 1,210 k-points, spin-polarised): from 8 s to 23 s (both of those: 3 steps) on 16 vCPUs, summing to 1.7 min."]}}